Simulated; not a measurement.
{"formula": "Hf11N12", "space_group": "P-1", "property": "plasma frequency and Fermi velocity", "method": {"name": "r²SCAN", "program": "The DFT code and BoltzTraP2 26.3.1", "known_error": "In our tests on 28 metals, its plasma frequencies missed the measured ones by 13% in the median and were mostly too high, most of all in the magnets Fe and FeSn, at 1.7 and 2.6 times the measured."}, "notes": ["The sums over the Fermi surface are at 300 K, without spin–orbit coupling. The plasma frequency is Drude's, unscreened. All electrons are taken to have one mean free path λ, which isn't calculated. Correlations that make electrons heavier are left out."], "caution": "Some of these results are doubtful; see the notes after them.", "values": {"plasma_frequency_eV": 4.91, "rms_fermi_velocity_1e5_m_per_s": 6.97, "resistivity_times_mean_free_path_1e-16_ohm_m2": 15.3, "lowest_plasma_frequency_eV": 3.83, "highest_plasma_frequency_eV": 5.49, "resistivity_times_mean_free_path_along_best_axis_1e-16_ohm_m2": 12.6, "resistivity_times_mean_free_path_along_worst_axis_1e-16_ohm_m2": 22.3}, "structure": {"cell": {"a": 6.377, "b": 7.118, "c": 7.135, "alpha": 95.64, "beta": 102.88, "gamma": 116.6}, "sites": [["Hf", "1a", 0, 0, 0], ["Hf", "2i", 0.0074, 0.672, 0.675], ["Hf", "2i", 0.2512, 0.8356, 0.3188], ["Hf", "2i", 0.2553, 0.1648, 0.6762], ["Hf", "2i", 0.2612, 0.521, 0.9997], ["Hf", "2i", 0.4981, 0.3261, 0.3246], ["N", "2i", 0.1081, 0.7411, 0.9965], ["N", "2i", 0.1235, 0.4155, 0.6653], ["N", "2i", 0.1265, 0.0844, 0.3368], ["N", "2i", 0.3666, 0.2577, 0.0007], ["N", "2i", 0.3685, 0.9121, 0.6515], ["N", "2i", 0.3756, 0.5836, 0.3354]], "relaxed_in": "r²SCAN", "starting_structure": "a calculated one from the Open Quantum Materials Database"}, "ground_state": {"method": "r²SCAN", "program": "dft", "energy_above_hull_meV_per_atom": 0, "magnetic_order": "none"}, "notes_on_the_results": {"notes": ["The plasma frequency is 5.49 eV at 6° from [1−10], 5.24 at 2° from [110] and 3.83 at 2° from the normal to the ab plane, with a root mean square of 4.91. On their own k-mesh, these sums have 0.23 states per eV and atom at the Fermi level.", "The resistivity times λ is 12.6 × 10⁻¹⁶ Ω m² at 3° from [1−10], 14.0 at 4° from [110] and 22.3 normal to the ab plane, with a harmonic mean of 15.3.", "A check of the slopes at some points suggests that the interpolation makes the plasma frequency about 5% too low."]}, "run_times": {"this_property": ["r²SCAN single point with band energies, 21 runs (23 atoms, 180 k-points): from 44 s (bands at 148 k-points) to 3.4 min (bands at 1,018 k-points) on 16 vCPUs, summing to 39 min.", "BoltzTraP2, band interpolation and Boltzmann transport, 3 runs (23 atoms): from 5 s (6 bands, 148 irreducible k-points) to 10 s (7 bands, 1,145 irreducible k-points) on 4 vCPUs (AMD EPYC), summing to 22 s.", "BoltzTraP2, band interpolation and Boltzmann transport, 2 runs (23 atoms, 7 bands): 31 s (3,346 irreducible k-points) and 6.5 min (9,156 irreducible k-points) on 32 vCPUs (AMD EPYC).", "Together these used 14 vCPU-hours."]}}